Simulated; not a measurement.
{"formula": "C15H10CdO6", "space_group": "P2/c", "property": "doping limits", "method": {"name": "r²SCAN+rVV10 supercells of the charged native defects, at one k-point, corrected for their size, and set against HSE06's band edges", "program": "VASP 6.6.1, with our DFT code for the band edges and the permittivity, and pydefect 0.10.1 for the correction", "known_error": "Where two crystals' limits differed by 0.75 eV or more, the one with the lower value had reached the higher measured carrier density in 26 of 26 p-type pairs, mostly against three oxides, and 36 of 47 n-type ones, and in wide gaps the limits can be too hopeful by 0.7 eV or more."}, "notes": ["A limit is the Fermi level at which the first of these native defects costs nothing, and says nothing of whether a dopant dissolves or is shallow.", "The remaining notes are on the crystal's structure and ground state.", "The gap in r²SCAN+rVV10 is typically 20 to 30% too narrow, by our tests."], "caution": "Some of these results are doubtful; see the notes after them.", "structure": {"cell": {"a": 14.846, "b": 6.316, "c": 6.712, "beta": 102.76}, "sites": [["Cd", "2e", 0, 0.1551, 0.25], ["H", "4g", 0.0382, 0.3981, 0.8491], ["H", "4g", 0.1816, 0.4571, 0.1354], ["H", "4g", 0.3149, 0.1041, 0.4844], ["H", "4g", 0.3344, 0.3708, 0.7495], ["H", "4g", 0.4662, 0.0673, 0.0954], ["C", "2f", 0.5, 0.475, 0.25], ["C", "4g", 0.1487, 0.0574, 0.9842], ["C", "4g", 0.239, 0.1649, 0.0539], ["C", "4g", 0.2442, 0.3725, 0.1276], ["C", "4g", 0.3196, 0.0559, 0.0435], ["C", "4g", 0.3294, 0.4683, 0.1925], ["C", "4g", 0.4047, 0.1526, 0.1081], ["C", "4g", 0.4108, 0.3589, 0.1856], ["O", "2e", 0, 0.5066, 0.25], ["O", "2f", 0.5, 0.6692, 0.25], ["O", "4g", 0.0735, 0.1624, 0.9694], ["O", "4g", 0.147, 0.1349, 0.435]], "relaxed_in": "r²SCAN+rVV10", "starting_structure": "a measured one from the Crystallography Open Database"}, "values": {"host_band_gap_eV": 3.31, "p_type_limit_above_valence_band_eV": null, "n_type_limit_below_conduction_band_eV": null, "growth_for_these_limits": "the one that needs the least gas", "are_only_lower_bounds": true}, "ground_state": {"method": "r²SCAN+rVV10", "program": "our DFT code", "energy_above_hull_meV_per_atom": 177, "magnetic_order": "none"}, "notes_on_the_results": {"notes": ["The limits are from vacancies of Cd, H, C and O; the vacancies of whole H₂O and C₁₅H₈O₅ groups; interstitial Cd, H, C and O; the antisites Cd on H, Cd on C, Cd on O, H on Cd, H on C, H on O, C on Cd, C on H, C on O, O on Cd, O on H and O on C. Of the sites of H, C and O, only three each were calculated. Net charges are in brackets, with any spin. The elements' usual charges are no guide here, so each is taken with its electrons paired at growing charges of both signs, up to one that is too great for it, and beyond 4 only as far as its ions' full charges lead. Unpaired electrons are tried where one of those states has a level for them. A listed state needn't be the defect's stable one anywhere in the gap, and at a high charge may include carriers that the host traps beside it. A defect that rebuilds its bonds in a way that wasn't calculated may cost less, which would make a limit too hopeful. No group was calculated as an interstitial. The supercell has 128 atoms, and its images lie 9.2 Å apart. There, at one mean-value k-point, away from Γ, VASP relaxed 364 defect structures with PBEsol, and then, with r²SCAN+rVV10, each defect's best at each charge that it held. A relaxation stops, often at its first step in the second functional, once it is predicted to gain under 4 meV more in the first or 8 meV in the second, and that gain is counted. One that runs out of steps may have up to 50 meV left. The size correction (after Kumagai and Oba) uses a static permittivity of 4.4 to 6.8 by axis.", "Aligned by the mean electrostatic potential, HSE06's valence-band top lies 0.36 eV below r²SCAN+rVV10's, and its conduction-band bottom 0.39 eV above r²SCAN+rVV10's, whose gap is 2.56 eV with the supercell's settings. HSE06 can make a gap this wide too narrow, and both limits too hopeful. In our tests the limits were up to 0.7 eV too hopeful in main-group oxides and nitrides, and the gaps fell shortest in salts, while those of titanates and a tantalate were about right. The chemical potentials are bounded by the crystal's competing phases, calculated in our DFT code with r²SCAN+rVV10 at 0 K, and by H₂ and O₂ at 1000 K and 1 bar, with free energies from CODATA and the NIST-JANAF tables. Any lower form of its own formula is ignored. These energies put the crystal 177 meV per atom above its competing phases of other formulas, so it is taken as level with them, which narrows the chemical potentials' range or fixes them. No growth is in equilibrium with so unstable a crystal. Its own atoms' chemical potentials are on average 0.18 eV higher than those that are used, and one element's may be many times that, which could shift a limit either way.", "p-type limit: not settled, since a calculation gave no energy for interstitial Cd (4+), the atoms didn't settle around one form of the O vacancy (2+) and the whole cell rearranged around the C₁₅H₈O₅ vacancy (2+), which might pin first. The structures that did settle put it at 1.19 eV or more, counted from the valence-band top into the gap. With the Fermi level at that value, interstitial H (+) costs nothing. This is with chemical potentials, counted from the elements at 0 K, of −0.25 eV for Cd, −0.35 eV for H, 0.00 eV for C and −2.49 eV for O, in equilibrium with elemental C, solid H₂O from the Materials Project, solid Cd(OH)₂ from the Materials Project and solid CdCO₃ from the Materials Project. By these energies the crystal can't form from H₂ and O₂ at 1000 K and 1 bar (−0.71 eV for H and −1.10 eV for O), so the growth that needs the least of those gases is taken, whether or not it is the best. For p-type doping it is usually the worst.", "In that growth, with the Fermi level at the valence-band top, the formation energies, in the order in which the donors would pin it, are −1.19 eV for interstitial H (+), −0.90 eV for H on O (+), −1.59 eV for interstitial Cd (2+), −0.66 eV for H on C (+), −1.29 eV for Cd on C (2+), −0.29 eV for Cd on H (+), −0.41 eV for Cd on O (2+), −0.07 eV for Cd on H (2+, spin 1/2), −0.02 eV for the O vacancy (2+), 0.04 eV for Cd on C (3+, spin 1/2), 0.41 eV for interstitial Cd (+, spin 1/2), 0.93 eV for the O vacancy (+, spin 1/2), 1.94 eV for interstitial C (2+), 4.26 eV for Cd on C (4+), 1.09 eV for Cd on C (+, spin 1/2), 1.44 eV for C on H (+), 4.47 eV for interstitial C (3+, spin 1/2), 3.00 eV for the C vacancy (2+), 6.13 eV for interstitial C (4+), 1.58 eV for Cd on O (+, spin 1/2), 1.98 eV for the H vacancy (+), 2.02 eV for O on H (+), 2.16 eV for interstitial C (+, spin 1/2), 4.39 eV for interstitial O (2+), 2.68 eV for the C vacancy (+, spin 1/2) and 4.15 eV for interstitial O (+, spin 1/2). Where a defect costs more at a greater charge, by these energies it never takes that charge with the Fermi level in the gap. For a lower form of interstitial C (2+), Cd on O (4+), H on C (3+), C on Cd (2+), C on H (3+), C on O (2+) and O on C (2+) there is only a rough estimate from PBEsol, by which each would pin the Fermi level later. Interstitial H (+) has 2 O at 1.12 to 1.33 Å, and 2 Cd atoms have moved 0.7 to 0.8 Å away from it.", "n-type limit: not settled, since the atoms didn't settle around one form of C on H (−), which might pin first. The structures that did settle put it at −0.11 eV or more, counted from the conduction-band bottom into the gap. Only with the Fermi level at that value would H on C (−) cost nothing. This is in the same growth.", "In that growth, with the Fermi level at the conduction-band bottom, the formation energies, in the order in which the acceptors would pin it, are 0.11 eV for H on C (−), 0.38 eV for O on H (−), 0.45 eV for H on Cd (−), 1.14 eV for the Cd vacancy (2−), 0.85 eV for interstitial H (−), 0.88 eV for the C vacancy (−, spin 1/2), 1.83 eV for the C vacancy (2−), 2.96 eV for O on C (2−), 1.64 eV for H on O (−), 3.35 eV for interstitial C (2−), 2.28 eV for the H vacancy (−), 4.73 eV for C on O (2−), 2.44 eV for interstitial C (−, spin 1/2), 2.53 eV for Cd on H (−), 5.22 eV for Cd on C (2−), 2.68 eV for O on C (−, spin 1/2), 2.78 eV for C on H (−), 3.25 eV for C on O (−, spin 1/2) and 4.62 eV for Cd on C (−, spin 1/2). Where a defect costs more at a greater charge, by these energies it never takes that charge with the Fermi level in the gap. For the Cd vacancy (−), interstitial O (2−), a lower form of Cd on C (2−), a lower form of C on O (2−) and O on Cd (2−) there is only a rough estimate from PBEsol, by which each would pin the Fermi level later. H on C (−) has 2 O at 1.06 to 1.40 Å, where C had 2 O at 1.26 to 1.28 Å and 1 C at 1.48 Å (of which 1 C is now 2.23 Å away), and lies 0.6 Å off the site, and one O atom has moved 1.0 Å off its site.", "The Cd vacancy (2+), the H vacancy (3+), the H vacancy (2+), the C vacancy (4+), the C vacancy (3+), the O vacancy (4+), the O vacancy (3+), the H₂O vacancy (2+), the H₂O vacancy (+), the C₁₅H₈O₅ vacancy (4+), interstitial H (3+), interstitial H (2+), interstitial O (4+), interstitial O (3+), Cd on H (3+), H on Cd (+), H on O (3+), H on O (2+), C on Cd (4+), C on H (2+), C on O (4+), C on O (3+), O on Cd (2+), O on H (3+), O on H (2+), O on C (4+) and O on C (3+) are left out, since each doesn't hold that charge here, and takes electrons from the valence band or from distant atoms. The Cd vacancy (4−), the Cd vacancy (3−), the H vacancy (3−), the H vacancy (2−), the C vacancy (4−), the C vacancy (3−), the O vacancy (2−), the O vacancy (−), the H₂O vacancy (2−), the H₂O vacancy (−), the C₁₅H₈O₅ vacancy (2−), interstitial Cd (2−), interstitial Cd (−), interstitial H (3−), interstitial H (2−), interstitial C (4−), interstitial C (3−), interstitial O (4−), interstitial O (3−), Cd on H (3−), Cd on H (2−), Cd on C (4−), Cd on C (3−), Cd on O (2−), Cd on O (−), H on Cd (3−), H on Cd (2−), H on C (3−), H on C (2−), H on O (3−), H on O (2−), C on Cd (2−), C on Cd (−), C on H (3−), C on H (2−), C on O (4−), C on O (3−), O on Cd (4−), O on H (3−), O on H (2−), O on C (4−) and O on C (3−) are left out, since each doesn't hold that charge here, and gives electrons to the conduction band or to distant atoms. The Cd vacancy (+) and O on Cd (+) are left out, since each gave no energy, so a limit may in truth lie deeper in the gap. Whether a defect holds a charge was tested only in PBEsol or r²SCAN, so a state that is left out might be held with the Fermi level between r²SCAN's band edge and HSE06's. One of the runs for each of interstitial C (2+), interstitial C (4+), Cd on C (4+), H on C (3+), H on O (3+), C on H (3+), C on O (2+), C on O (4+) and H on C (3−) gave no usable energy, so a cheaper form may have been missed. A hole or an electron in a wide orbital that is made of a band's own states is taken to move with that band's edge from r²SCAN to HSE06. The formation energies above include that change, which is 0.39 eV for interstitial Cd (+, spin 1/2), 0.39 eV for Cd on C (+, spin 1/2), 0.39 eV for Cd on O (+, spin 1/2), 0.78 eV for the C vacancy (2−), 0.78 eV for interstitial C (2−), 0.78 eV for Cd on H (−), 0.78 eV for H on O (−), 0.78 eV for C on O (2−), 0.78 eV for O on C (2−) and 0.78 eV for O on C (−, spin 1/2).", "The remaining notes are on the crystal's structure and ground state.", "Its volume ends 7% smaller and its cell's c ends 6% shorter than in the measured structure from which it began. The calculation leaves out thermal and zero-point expansion."]}, "run_times": {"this_property": ["Our DFT code, r²SCAN single point, 2 runs (64 atoms): 11 s (18 k-points) and 22 s (72 k-points) on 16 vCPUs (AMD EPYC).", "Our DFT code, r²SCAN single point with band energies, 3 runs (64 atoms): from 14 s (18 k-points, bands at 22 k-points) to 28 s (18 k-points, bands at 56 k-points) on 16 vCPUs, summing to 63 s.", "Our DFT code, HSE06 single point with band energies (64 atoms, 18 k-points, bands at 2 k-points): 3.5 min on 32 vCPUs (Intel Xeon).", "Our DFT code, r²SCAN DFPT Γ-point phonons, permittivity and Born charges with their ground state (64 atoms, 32 k-points, further k-points of its own for the field's response): 5.3 min on 16 vCPUs (Intel Xeon).", "pydefect, finite-size charge corrections, 391 runs: 2 to 3 s each on 4 vCPUs (AMD EPYC), summing to 14 min.", "Our DFT code, r²SCAN DFPT permittivity and Born charges with their ground state (64 atoms, 32 k-points, further k-points of its own for the field's response): 35 s on 16 vCPUs (Intel Xeon).", "Our DFT code, RPA@r²SCAN dielectric matrix at one q-point with its ground state (64 atoms, 2 k-points, 2,561 empty bands, 100 eV screening cutoff): 5.0 min on 16 vCPUs (Intel Xeon).", "Our DFT code, DD-RSH-CAM single point (64 atoms, 18 k-points): 2.3 min on 32 vCPUs (Intel Xeon).", "Our DFT code, DD-RSH-CAM's screened stand-in single point with band energies (64 atoms, 18 k-points, bands at 2 k-points): 5.6 min on 32 vCPUs (Intel Xeon).", "Its runs, timed or not, include those on the perfect crystal, and any on an element, but not those behind its hull of competing phases."]}}